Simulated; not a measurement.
{"formula": "Li2NpSnBr8", "space_group": "P-1", "property": "electric field gradients and quadrupole couplings", "method": {"name": "r²SCAN+U (U = 1 eV on Np)", "program": "dft", "known_error": "In our tests on 74 crystals, none a known magnet or with a U, 83 quadrupole couplings lay typically 10% from the measured ones, but small ones can be far off, and in four salts with nearly degenerate d orbitals Fe's Mössbauer splittings were mostly 1.6 to 3 times too large."}, "notes": ["The gradients are for atoms at rest. Vzz is the tensor's principal value of largest size. A coupling is the size of eQVzz/h, for the isotope's tabulated quadrupole moment Q (Stone, IAEA, INDC(NDS)-0833, 2021). A site's number counts its element's sites in the structure's order.", "Spin–orbit coupling is left out, which can move the gradients at and beside Np and Sn. In our tests it moved some heavy elements' by next to nothing, and Bi's in Bi₂Se₃ by over half.", "The gradients are those of the magnetic state, whose order, uneven filling of the orbitals or slight distortion can give a site a gradient or an asymmetry that the structure's symmetry forbids. Where it makes a site's atoms differ, the largest is given. An NQR line leaves out the hyperfine field of that order, which would split it.", "The remaining notes are on the crystal's structure and ground state.", "The ground state's moments on neptunium are the spins alone, without the orbital moments that spin–orbit coupling brings. The real moments on neptunium, and their order, may be quite different, or they may vanish.", "r²SCAN+U can choose the wrong magnetic order, or give one to a crystal that really has none."], "caution": "The crystal's structure or ground state is in some doubt; see the notes after the results.", "values": {"sites": {"Li": {"Vzz_1e21_V_per_m2": 0.073, "asymmetry": 0.47, "isotope": "7Li", "quadrupole_coupling_size_MHz": 0.07, "highest_NQR_line_MHz": 0.036}, "Np": {"Vzz_1e21_V_per_m2": null}, "Sn": {"Vzz_1e21_V_per_m2": -7.71, "asymmetry": 0.79}, "Br1": {"Vzz_1e21_V_per_m2": -13.8, "asymmetry": 0.24, "Vzz_axis": "at 58° to its shortest bond (to Li)", "isotope": "79Br", "quadrupole_coupling_size_MHz": 103, "highest_NQR_line_MHz": 51.9}, "Br2": {"Vzz_1e21_V_per_m2": -15.2, "asymmetry": 0.58, "Vzz_axis": "at 89° to its shortest bond (to Np)", "isotope": "79Br", "quadrupole_coupling_size_MHz": 114, "highest_NQR_line_MHz": 59.9}, "Br3": {"Vzz_1e21_V_per_m2": 12.2, "asymmetry": 0.51, "Vzz_axis": "towards a neighbouring Np", "isotope": "79Br", "quadrupole_coupling_size_MHz": 91.4, "highest_NQR_line_MHz": 47.7}, "Br4": {"Vzz_1e21_V_per_m2": 13.5, "asymmetry": 0.22, "Vzz_axis": "at 59° to its shortest bond (to Li)", "isotope": "79Br", "quadrupole_coupling_size_MHz": 101, "highest_NQR_line_MHz": 50.9}}}, "structure": {"cell": {"a": 6.894, "b": 7.022, "c": 8.729, "alpha": 72.54, "beta": 89.72, "gamma": 78.07}, "sites": [["Li", "2i", 0.4582, 0.3528, 0.6752], ["Np", "1a", 0, 0, 0], ["Sn", "1b", 0, 0, 0.5], ["Br", "2i", 0.105, 0.2512, 0.7053], ["Br", "2i", 0.119, 0.2273, 0.1778], ["Br", "2i", 0.3724, 0.7529, 0.0456], ["Br", "2i", 0.3987, 0.7365, 0.5639]], "relaxed_in": "r²SCAN+U (U = 1 eV on Np)", "starting_structure": "a calculated one from the Alexandria database"}, "ground_state": {"method": "r²SCAN+U", "program": "dft", "energy_above_hull_meV_per_atom": 66, "magnetic_order": "ferromagnetic", "kind_of_order_is_decided_in_this_method": false}, "notes_on_the_results": {"notes": ["In 10²¹ V/m², Vzz comes out as +15.7 (asymmetry 0.35) at Np. That isn't given as a value, since the f shell may be partly filled, and this calculation can't be relied on for which of its orbitals are filled.", "By Löwdin's projections, Br1's p orbital along the axis of Vzz holds 1.88 electrons, and the two across it 1.74 each on average; Br2's p orbital along the axis of Vzz holds 1.86 electrons, and the two across it 1.70 each on average; Br4's p orbital along the axis of Vzz holds 1.76 electrons, and the two across it 1.92 each on average. These counts move charge from anions to cations, so they compare only between sites with like neighbours, and to about 0.03 electron. In our tests an imbalance of under 0.2 electron followed the gradient poorly.", "The remaining notes are on the crystal's structure and ground state.", "The magnetic order is undecided, since the lowest states are too close to rank with confidence.", "The gap depends on the order: in r²SCAN+U and on the same k-points, another state, with opposed spins and no net moment, has a gap that is 0.06 eV wider.", "The electrons with a U may settle in several states, and this is the lowest that a search found in this cell."]}, "run_times": {"this_property": ["r²SCAN+U single point with electric field gradients (12 atoms, 120 k-points, spin-polarised): 80 s on 16 vCPUs (Intel Xeon).", "r²SCAN+U single point (12 atoms, 120 k-points, spin-polarised): 86 s on 16 vCPUs (Intel Xeon).", "Together these used 44 vCPU-minutes."]}}